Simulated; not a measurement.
{"formula": "BaSi(PO4)2", "space_group": "C2/m", "property": "surface energy and band edges", "of": {"face": "(0 0 1)", "termination": "half a plane of Ba, with O at 0.92 Å beneath it as cut"}, "method": {"name": "r²SCAN on a slab, with HSE06 for the band edges that are marked so", "program": "dft", "known_error": "In our tests on ten faces, ionisation energies were on average 0.4 eV off in HSE06 and 0.8 in r²SCAN, and up to 1.1 and 1.7 too low (MgO), and seven faces' affinities 0.3 and 0.4 eV off on average, and up to 0.9 and 1.2; the surface energy is untested."}, "notes": ["The band edges are the crystal's own, and leave out the face's states in the gap.", "The cut leaves half of one plane on each side, and a face that ends in a whole plane can have very different values.", "The cut breaks 25.4 Ba–O (2.77 to 2.97 Å) bonds per nm², for the two new faces together.", "The slab is bare and stoichiometric. A learned potential (PET-OMat) chose its cut and starting positions, from which r²SCAN relaxed it, with its middle held. A reconstruction may have been missed.", "The remaining notes are on the crystal's structure and ground state.", "The gap in r²SCAN is typically 20 to 30% too narrow, by our tests."], "caution": "Some of these results are doubtful; see the notes after them.", "values": {"surface_energy_J_per_m2": 0.91, "ionisation_energy_eV": 3.9, "electron_affinity_eV": -2.32, "ionisation_energy_hse06_eV": 4.72, "electron_affinity_hse06_eV": -2.67, "filled_surface_states_above_valence_top_eV": 0.29, "tensile_surface_stress_averaged_over_directions_N_per_m": -0.6, "outer_atoms_move_out_from_slab_middle_A": {"Ba": -0.35}}, "structure": {"cell": {"a": 7.902, "b": 4.974, "c": 7.658, "beta": 94.73}, "sites": [["Ba", "2a", 0, 0, 0], ["Si", "2c", 0, 0, 0.5], ["P", "4i", 0.3658, 0, 0.6909], ["O", "4i", 0.2171, 0, 0.5524], ["O", "4i", 0.3203, 0, 0.8793], ["O", "8j", 0.0233, 0.2478, 0.3348]], "relaxed_in": "r²SCAN", "starting_structure": "a calculated one from the Open Quantum Materials Database", "slab": {"atoms": 72, "thickness_A": 22.9, "surface_cell": {"a": 4.97, "b": 7.9, "gamma": 90.0}}}, "ground_state": {"method": "r²SCAN", "program": "dft", "energy_above_hull_meV_per_atom": 0, "magnetic_order": "none"}, "notes_on_the_results": {"notes": ["The slab's lowest empty level lies 2.5 eV below the crystal's conduction band. It isn't counted as a state of the face, since it is bound by under 0.7 eV, if at all, and so probably spreads into the vacuum.", "The gap is wider than any in our tests, so the band edges may be off by more than in those."]}, "run_times": {"this_property": ["The learned potential PET-OMat, first guess at the structure, which DFT may not use (12 atoms): 11 s on 4 vCPUs (AMD EPYC).", "The learned potential PET-OMat, screening and relaxations of candidate slabs, 3 runs (at most 128 atoms): from 2.5 min (1 face) to 11 min (12 faces) on 16 vCPUs (AMD EPYC), summing to 16 min.", "r²SCAN relaxation in a fixed cell (48 atoms, 8 k-points, cell with vacuum, 7 steps): 28 s on 16 vCPUs (AMD EPYC).", "r²SCAN single point, 2 runs: 16 s (12 atoms, 90 k-points) and 37 s (48 atoms, 10 k-points, cell with vacuum) on 4 vCPUs.", "r²SCAN relaxation in a fixed cell, 5 runs (cell with vacuum): from 24 s (36 atoms, 12 k-points, 8 steps) to 40 s (72 atoms, 8 k-points, 7 steps) on 16 vCPUs (AMD EPYC), summing to 2.5 min.", "r²SCAN single point, 6 runs (cell with vacuum): from 13 s (36 atoms, 15 k-points) to 27 s (72 atoms, 10 k-points) on 16 vCPUs (AMD EPYC), summing to 1.9 min.", "r²SCAN single point, 4 runs: from 11 s (12 atoms, 105 k-points) to 33 s (48 atoms, 6 k-points, cell with vacuum) on 4 vCPUs (AMD EPYC), summing to 84 s.", "r²SCAN single point with band energies, 3 runs (bands at 22 k-points, cell with vacuum): from 37 s (60 atoms, 15 k-points) to 58 s (72 atoms, 10 k-points) on 16 vCPUs (AMD EPYC), summing to 2.5 min.", "r²SCAN single point with band energies, 2 runs (12 atoms, bands at 1 k-point): 6 s (36 k-points) and 7 s (50 k-points) on 4 vCPUs (AMD EPYC).", "HSE06 single point with band energies (12 atoms, 36 k-points, bands at 2 k-points): 12 s on 16 vCPUs (AMD EPYC).", "HSE06 single point, 3 runs (6 k-points, cell with vacuum): from 26 s (36 atoms) to 58 s (48 atoms) on 16 vCPUs (AMD EPYC), summing to 2.1 min.", "Together these used 6.9 vCPU-hours.", "These runs were for 3 cuts of its faces together."]}}